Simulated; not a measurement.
{"formula": "MgRhGa", "space_group": "I4mm", "property": "relaxed structure and formation energy", "method": {"name": "r²SCAN", "program": "dft", "known_error": "On alloys and other crystals with few anions or none in our tests, it missed measured formation enthalpies by 0.05 eV per atom and volumes by 1.5% on average. Its competing phases and elements may have used any of our builds. Put on one zero, their energies agreed within 0.13 meV per atom in nine of ten, but about one magnetic run in fifty ended in another state."}, "notes": ["A learned potential took the relaxation's first steps, and DFT finished it. No distortion of lower symmetry was looked for, except any that an order of spins or orbitals brings, so the crystal may be unstable against one.", "The hull is built from a list of measured and predicted phases of these elements, in the same method. Most of those were relaxed by a learned potential and then loosely by DFT, which in a few left the potential's cell as it was.", "In our tests the cohesive energies of 22 transition metals missed by 0.4 eV per atom on average, and a compound carries its elements' errors in proportion.", "The states at the Fermi level are averaged over about 0.1 eV.", "The formation energy is relative to hcp Mg, fcc Rh and α-Ga.", "Our list of phases has no other structure of this formula, so none was compared."], "caution": "Some of these results are doubtful; see the notes after them.", "structure": {"cell": {"a": 3.154, "c": 9.226}, "sites": [["Mg", "2a", 0, 0, 0], ["Rh", "2a", 0, 0, 0.3265], ["Ga", "2a", 0, 0, 0.6917]], "relaxed_in": "r²SCAN", "before_relaxation": {"source": "a calculated one from the Alexandria database", "space_group": "I4mm", "cell": {"a": 3.185, "c": 9.285}, "sites": [["Mg", "2a", 0, 0, 0], ["Rh", "2a", 0, 0, 0.3278], ["Ga", "2a", 0, 0, 0.6906]]}}, "values": {"formation_energy_eV_per_atom": -0.544, "energy_above_hull_meV_per_atom": 67, "cohesive_energy_eV_per_atom": 3.87, "band_gap_eV": 0.0, "states_at_fermi_level_per_eV_per_atom": 0.41, "unenhanced_sommerfeld_coefficient_mJ_per_K2_per_mol_of_atoms": 0.97, "density_g_per_cm3": 7.13, "volume_Å3_per_atom": 15.3, "magnetic_order": "ferromagnetic", "kind_of_order_is_decided_in_this_method": true, "net_moment_μB_per_formula_unit": 0.25, "dimensions_of_bonding": 3, "is_polar": true, "nearest_neighbours_Å": {"Rh–Ga": 2.55, "Mg–Rh": 2.75}, "neighbours": {"Mg": "5 Rh (4 at 2.75 and 1 at 3.01 Å), 5 Ga (1 at 2.84 and 4 at 2.85 Å) and 4 Mg at 3.15 Å", "Rh": "4 Ga at 2.55 Å and 5 Mg (4 at 2.75 and 1 at 3.01 Å)", "Ga": "4 Rh at 2.55 Å and 5 Mg (1 at 2.84 and 4 at 2.85 Å)"}, "shortest_distances_of_other_pairs_Å": {"Rh–Rh": 3.15, "Ga–Ga": 3.15}, "lowest_mixture_of_other_formulas": [{"formula": "Mg3Rh2Ga2", "space_group": "R-3m", "share_of_atoms": 0.583, "formation_energy_eV_per_atom": -0.551, "structure_is_by_analogy": true}, {"formula": "MgRh3Ga2", "space_group": "P-3m1", "share_of_atoms": 0.25, "formation_energy_eV_per_atom": -0.778, "structure_is_by_analogy": true}, {"formula": "MgRhGa2", "space_group": "P2_1/c", "share_of_atoms": 0.167, "formation_energy_eV_per_atom": -0.572, "structure_is_by_analogy": true}], "energy_above_that_mixture_meV_per_atom": 67}, "notes_on_the_results": {"notes": ["DFT often gives a metal weak moments that the real one lacks, so this one's may not be real."]}, "run_times": {"relaxation_and_ground_state": ["The learned potential PET-MAD, first guess at the structure, which DFT may not use (3 atoms): 12 s on 4 vCPUs (Intel Xeon).", "r²SCAN single point, 7 runs: from 5 s (3 atoms, 800 k-points, light settings) to 15 s (6 atoms, 400 k-points, spin-polarised, light settings) on 4 vCPUs (Intel Xeon), summing to 61 s.", "r²SCAN relaxation (3 atoms, 800 k-points, spin-polarised, 5 steps): 13 s on 4 vCPUs (Intel Xeon).", "r²SCAN relaxation, 2 runs (3 atoms, 4,608 k-points): 11 s (6 steps) and 15 s (spin-polarised, 7 steps) on 16 vCPUs.", "r²SCAN single point with band energies (3 atoms, 4,608 k-points, bands at 387 k-points, spin-polarised): 15 s on 16 vCPUs (Intel Xeon).", "Together these used 17 vCPU-minutes."]}}